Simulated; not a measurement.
{"formula": "NaF", "space_group": "Fm-3m", "property": "the elastic constants, and the bulk, shear and Young's moduli", "method": {"name": "small strains, starting from the crystal as relaxed in BLYP", "program": "our DFT code", "run_in": "BLYP", "as_run": ["Our DFT code strained the relaxed crystal, in BLYP."], "in_general": "The cell is strained slightly along each independent direction, its atoms are relaxed, and the elastic constants are read from the stresses, in the ground state's own method and magnetic order. The moduli are Hill's means for a dense polycrystal at 0 K. They say how a perfect crystal gives at first, and nothing of when it yields or breaks. Our DFT code, VASP or ABINIT gives the forces and stresses, and our own scripts fit the constants to them. Outside our DFT code they also relax the atoms, and they correct VASP's stress for its cutoff."}, "notes": ["Our DFT code strained the relaxed crystal, in BLYP."], "values": {"bulk_modulus_in_GPa": 44, "shear_modulus_in_GPa": 30, "Young's_modulus_in_GPa": 73}, "structure": {"cell": {"a": 4.714}, "sites": [["Na", "4a", 0, 0, 0], ["F", "4b", 0.5, 0.5, 0.5]], "relaxed_in": "BLYP", "starting_structure": "a measured one from the Crystallography Open Database"}, "notes_on_the_results": {"notes": ["Elastic constants in GPa (atoms relaxed under strains of about 1%): C₁₁ = 88.4, C₁₂ = 22.4, C₄₄ = 27.4.", "A polycrystal, by Hill's mean: bulk modulus 44.4 GPa, shear modulus 29.5 GPa, Young's modulus 72.5 GPa, Poisson's ratio 0.23."]}, "run_times": {"this_calculation": ["Our DFT code, BLYP relaxation in a fixed cell for the elastic constants, 2 runs (2 atoms, 9×9×9 k-mesh, 1 step): 1 s each on 4 vCPUs (Intel Xeon)."]}}